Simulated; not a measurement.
{"formula": "YCoNiP2", "space_group": "I-4m2", "property": "Bader charges", "method": {"name": "r²SCAN, with Bader's analysis of the density", "program": "our DFT code", "known_error": "In our tests on over 100 crystals, our DFT code's and VASP's mean charges of an element differed by 0.01 e in the median, and by about 0.3 e at most, in perchlorates, where our DFT code's match a calculation with all the electrons."}, "notes": ["A Bader charge is not an oxidation state: in a salt it's usually smaller, and in an alloy it also counts how the atoms share the space.", "Our own script averages the atoms' charges, and gives any maximum of the density on a bond between two like atoms of a non-metal or metalloid to those atoms.", "Electrons between the atoms, as in an electride, count as an atom's unless the density has a maximum there.", "The remaining notes are on the crystal's structure and ground state.", "r²SCAN puts the magnetic metals Cr, Fe and Co too low in energy beside many of their compounds, so one that has been made can seem unstable, most of all where that element is among its competing phases.", "r²SCAN can give a metal moments that are too large, or that the real one lacks, and can choose the wrong order."], "structure": {"cell": {"a": 3.824, "c": 9.478}, "sites": [["Y", "2a", 0, 0, 0], ["Co", "2c", 0, 0.5, 0.25], ["Ni", "2d", 0, 0.5, 0.75], ["P", "4e", 0, 0, 0.3766]], "relaxed_in": "r²SCAN", "starting_structure": "a calculated one from the Open Quantum Materials Database"}, "values": {"mean_charges_e": {"Y": 1.72, "Co": 0.05, "Ni": -0.05, "P": -0.86}, "mean_basin_volumes_Å3": {"Y": 13.7, "Co": 11.4, "Ni": 11.4, "P": 16.4}}, "ground_state": {"method": "r²SCAN", "program": "our DFT code", "energy_above_hull_meV_per_atom": 27, "magnetic_order": "antiferromagnetic"}, "run_times": {"this_property": ["Our DFT code, r²SCAN single point with Bader charges (10 atoms, 648 k-points, spin-polarised): 72 s on 4 vCPUs (AMD EPYC)."]}}